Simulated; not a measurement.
{"formula": "RaBeSiO4", "space_group": "Cm", "property": "refractive index and optical absorption", "method": {"name": "r²SCAN by independent particles, moved to HSE06's gap, without excitons, local fields, phonons or spin–orbit coupling", "program": "dft", "known_error": "In our tests on 54 crystals with direct gaps over 1.2 eV, it missed the refractive index measured below the gap by 3% on average, while Abbe numbers were about a quarter too high, and absorption near the edge was often only half the measured."}, "notes": ["The remaining notes are on the crystal's structure and ground state.", "Nearly all the compounds of Ra from which the hull is built are copies of like elements' compounds, so a missing competing phase is likelier than usual.", "The gap in r²SCAN is typically 20 to 30% too narrow, by our tests."], "values": {"refractive_index_at_long_wavelengths": 1.67, "electronic_permittivity": 2.78, "refractive_index_at_589_nm": 1.68, "birefringence_at_long_wavelengths": 0.007, "birefringence_at_589_nm": 0.008, "abbe_number": 70, "onset_of_direct_absorption_at_1_per_μm_eV": 7.09, "onset_above_band_gap_eV": 1.3, "onset_of_direct_absorption_at_10_per_μm_eV": 7.58, "direct_absorption_at_589_nm_per_μm": 0, "efficiency_of_an_ideal_solar_cell_0.5_μm_thick_by_direct_absorption_percent": 0.0}, "structure": {"cell": {"a": 8.992, "b": 5.27, "c": 5.156, "beta": 124.77}, "sites": [["Ra", "2a", 0, 0, 0], ["Be", "2a", 0.2619, 0, 0.7616], ["Si", "2a", 0.5114, 0, 0.5111], ["O", "2a", 0.3502, 0, 0.1369], ["O", "2a", 0.4259, 0, 0.7161], ["O", "4b", 0.1368, 0.2494, 0.5981]], "relaxed_in": "r²SCAN", "starting_structure": "a guess, made by putting other elements into another crystal's structure, with its cell estimated from like compounds, by learned potentials and a fit to DFT's volumes"}, "ground_state": {"method": "r²SCAN", "program": "dft", "energy_above_hull_meV_per_atom": 0, "magnetic_order": "none"}, "notes_on_the_results": {"notes": ["Every transition is moved up by 1.09 eV, which makes the least direct gap 5.80 eV, as in HSE06. That is also its band gap, to within 0.02 eV.", "The transition across r²SCAN's least direct gap, at Γ, is weak: its Kane energy 2|p|²/m is 0.02 eV, as a mean over polarisations. The first transition at that point whose mean Kane energy is 1 eV or more lies 1.32 eV higher.", "Direct absorption that is under 1 per μm, but can still matter in a thick piece, begins at the least direct gap of 5.80 eV.", "The polarisations' onsets lie close together: their spread, from where one reaches 1 per μm to where all do, is 0.07 eV.", "Up to 13 eV, the mean ε₂, smoothed by 0.1 eV, has peaks of 3.2 at 10.5 eV and 2.7 at 11.9 eV.", "The onsets share the error of HSE06's gap. In our tests on crystals other than halides to which it gave 4 to 6 eV, HSE06 missed 14 measured band gaps by 0.4 eV on average, nearly always too narrow, and 28 edges of absorption by as much, either way."]}, "run_times": {"this_property": ["HSE06 single point with band energies (7 atoms, 60 k-points, bands at 4 k-points): 15 s on 16 vCPUs (Intel Xeon).", "r²SCAN single point with independent-particle optics, 2 runs (7 atoms, 189 k-points): 18 s (1 k-point for the optics, 20 empty bands) and 4.5 min (28 empty bands, k·p interpolation between the k-points) on 4 vCPUs (Intel Xeon).", "Together these used 23 vCPU-minutes."]}}